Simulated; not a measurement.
{"formula": "YIrAsO", "space_group": "P4/nmm", "property": "Bader charges", "method": {"name": "r²SCAN, with Bader's analysis of the density", "program": "our DFT code", "known_error": "In our tests on over 100 crystals, our DFT code's and VASP's mean charges of an element differed by 0.01 e in the median, and by about 0.3 e at most, in perchlorates, where our DFT code's match a calculation with all the electrons."}, "notes": ["A Bader charge is not an oxidation state: in a salt it's usually smaller, and in an alloy it also counts how the atoms share the space.", "Our own script averages the atoms' charges, and gives any maximum of the density on a bond between two like atoms of a non-metal or metalloid to those atoms.", "Electrons between the atoms, as in an electride, count as an atom's unless the density has a maximum there.", "The values leave out spin–orbit coupling."], "structure": {"origin_choice": 2, "cell": {"a": 4.008, "c": 8.14}, "sites": [["Y", "2c", 0.25, 0.25, 0.3706], ["Ir", "2a", 0.75, 0.25, 0], ["As", "2c", 0.25, 0.25, 0.8263], ["O", "2b", 0.75, 0.25, 0.5]], "relaxed_in": "r²SCAN", "starting_structure": "a calculated one from the Open Quantum Materials Database"}, "values": {"mean_charges_e": {"Y": 2.13, "Ir": -0.53, "As": -0.17, "O": -1.43}, "mean_basin_volumes_Å3": {"Y": 13.4, "Ir": 19.7, "As": 19.3, "O": 12.9}}, "ground_state": {"method": "r²SCAN", "program": "our DFT code", "energy_above_hull_meV_per_atom": 46, "magnetic_order": "none"}, "run_times": {"this_property": ["Our DFT code, r²SCAN single point with Bader charges (8 atoms, 648 k-points): 16 s on 4 vCPUs (AMD EPYC)."]}}